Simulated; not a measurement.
{"formula": "Pb2MnReO6", "space_group": "I4mm", "property": "orbital make-up of the electronic states", "method": {"name": "r²SCAN+U (U = 1.7 eV on Mn), with Löwdin's projections of the states", "program": "our DFT code", "known_error": "In our tests on eleven compounds of Cr to Ni, VASP's U, which acts on other orbitals than our DFT code's, gave the d states 1 to 9 points more of the valence edge, in one made the lowest empty state another band's, and moved the d states' centre up by up to 0.4 eV and the anion's p down by up to 0.6 in the five where those were compared, while another choice of orbitals often changes a share by 10 to 60% of itself."}, "notes": ["Our DFT code projects the states on free atoms' orbitals, made orthogonal by Löwdin's method, and our own script averages over energy, so counts and shares are approximate.", "A shell's centre is the mean energy of the middle 80% of its filled states, over all its element's atoms, and its marks are the means around their 10% and 90% points. Its count includes its share of the bonds, so a formally empty shell has one too.", "What a shell has below the lowest energy that is counted, as in the 2s bands of N, O and F, is left out, so its count can be short.", "Energies are from the valence-band top, and states are counted down to −12 eV, or −17 for Pb 6s. A shell may have gaps between its marks, so its centre is a mean and needn't be a level. Weight in a distant band can pull a mark far out, and the centre too.", "The U lowers the filled states of the shell that it acts on and raises the empty ones, so these figures depend on its size.", "The shares of the highest filled and the lowest empty state are means over any states that are degenerate with them. Those within 0.3 eV can differ, since a flatter band nearby can outweigh that state.", "The rest of the states lies in shells that aren't named, such as most elements' outer s, or in no orbital, as between the atoms. Most metals' empty p shells aren't projected on, so their neighbours' counts and shares take in part of that weight.", "These states are calculated without spin–orbit coupling, which would split Pb 6p and Re 5d.", "The remaining notes are on the crystal's structure and ground state.", "The magnetic orders were compared without spin–orbit coupling, which is strong on Re, and can change which is lowest.", "r²SCAN+U can choose the wrong magnetic order, or give one to a crystal that really has none."], "caution": "The crystal's structure or ground state is in some doubt; see the notes after the results.", "structure": {"cell": {"a": 5.642, "c": 8.754}, "sites": [["Pb", "4b", 0, 0.5, 0], ["Mn", "2a", 0, 0, 0.2348], ["Re", "2a", 0, 0, 0.6912], ["O", "2a", 0, 0, 0.4643], ["O", "2a", 0, 0, 0.8931], ["O", "8c", 0.2435, 0.2435, 0.6651]], "relaxed_in": "r²SCAN+U (U = 1.7 eV on Mn)", "starting_structure": "a calculated one from the Materials Project"}, "values": {"filled_shells": {"Pb 6s": {"electrons_per_atom": 1.8, "centre_eV": -7.41, "lower_mark_eV": -9.3, "upper_mark_eV": -2.9}, "Pb 6p": {"electrons_per_atom": 0.9, "centre_eV": -4.84, "lower_mark_eV": -7.4, "upper_mark_eV": -2.0}, "Mn 3d": {"electrons_per_atom": 5.1, "centre_eV": -3.49, "lower_mark_eV": -6.1, "upper_mark_eV": -1.6}, "Re 5d": {"electrons_per_atom": 4.1, "centre_eV": -6.05, "lower_mark_eV": -8.2, "upper_mark_eV": -0.9}, "O 2p": {"electrons_per_atom": 4.9, "centre_eV": -4.69, "lower_mark_eV": -7.6, "upper_mark_eV": -2.4}}, "shares_within_0.3_eV_of_the_valence_band_top_percent": {"Re 5d": 55, "O 2p": 36, "Pb 6p": 8, "the rest": 1}, "shares_within_0.3_eV_of_the_conduction_band_bottom_percent": {"Re 5d": 56, "O 2p": 26, "Pb 6p": 13, "Mn 3d": 2, "the rest": 3}, "shares_of_the_highest_filled_state_percent": {"Re 5d": 55, "O 2p": 39, "Pb 6p": 5, "the rest": 1}, "shares_of_the_lowest_empty_state_percent": {"Re 5d": 59, "O 2p": 22, "Pb 6p": 16, "Mn 3d": 1, "the rest": 2}}, "ground_state": {"method": "r²SCAN+U", "program": "our DFT code", "energy_above_hull_meV_per_atom": 6, "magnetic_order": "antiferromagnetic"}, "notes_on_the_results": {"notes": ["The remaining notes are on the crystal's structure and ground state.", "The crystal's relaxation began in space group Fm-3m with 10 atoms in the primitive cell, and didn't keep that symmetry.", "Against the structure on which the magnetic orders were first compared, the lowest one's relaxation strains the crystal by up to 7.5% and shifts atoms by up to 0.38 Å.", "The electrons with a U may settle in several states, and this is the lowest that a search found in this cell.", "The crystal has moments on Re, which has no U, and in our tests on such compounds so narrow a gap in r²SCAN+U was typically a seventh of HSE06's."]}, "run_times": {"this_property": ["Our DFT code, r²SCAN+U single point with density of states (20 atoms, 100 k-points, 700-point k-mesh for the density of states, spin-polarised): 3.3 min on 16 vCPUs (AMD EPYC)."]}}